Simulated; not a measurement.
{"formula": "Ni9CuSb2", "space_group": "P4/mmm", "property": "magnetocrystalline anisotropy and orbital moments", "method": {"name": "r²SCAN with spin–orbit coupling, in the projected form, by second variation, summed by tetrahedra, without the spins' canting", "program": "dft", "known_error": "On 20 ferromagnetic metals in our tests, given their measured structures and orders, it had the measured easy direction for 16 and the anisotropy constant within a factor of two for 10, but another order can reverse its sign. r²SCAN has no unique form for spins that can tilt. On 60 random magnets with small cells, in the DFT code but with smearing, older PAW data and coarser k-meshes, the spin–orbit part in its multicollinear form, which we trust less, differed from the projected form's by a median of 21%, and had the other sign for 6."}, "notes": ["The anisotropy is for 0 K, and includes the dipolar energy. We haven't tested the orbital moments against measurements.", "An element's sites are numbered as they come in the structure.", "The remaining notes are on the crystal's structure and ground state.", "r²SCAN can give a metal moments that are too large, or that the real one lacks, and can choose the wrong order."], "structure": {"cell": {"a": 3.658, "c": 10.723}, "sites": [["Ni", "1a", 0, 0, 0], ["Ni", "2e", 0, 0.5, 0.5], ["Ni", "2g", 0, 0, 0.332], ["Ni", "4i", 0, 0.5, 0.1534], ["Cu", "1c", 0.5, 0.5, 0], ["Sb", "2h", 0.5, 0.5, 0.3225]], "relaxed_in": "r²SCAN", "starting_structure": "a calculated one from the Alexandria database"}, "values": {"anisotropy_constant_MJ_per_m3": -0.3, "anisotropy_energy_meV_per_magnetic_atom": -0.27, "easy_plane_at_right_angles_to": "c", "direction_is_clear_of_the_k_point_error": true, "spin_magnetisation_T": 0.12, "orbital_moments_μB": {"spins along c": {"Ni1": 0.057, "Ni2": 0.025, "Ni3": 0.002, "Ni4": 0.023}, "spins along a": {"Ni1": 0.062, "Ni2": 0.013, "Ni3": 0.006, "Ni4": 0.024}}}, "ground_state": {"method": "r²SCAN", "program": "dft", "energy_above_hull_meV_per_atom": 36, "magnetic_order": "ferromagnetic"}, "notes_on_the_results": {"notes": ["Spin–orbit coupling is added to the collinear state by second variation. In r²SCAN the spin moments within atomic spheres are Ni1 0.75, Ni2 −0.25, Ni4 0.38 μB. The magnetic atoms are taken to be those of Ni1.", "The spins lie in the plane at right angles to c. Along c they cost 0.266 meV per magnetic atom more, so K = −0.297 MJ/m³, to within about 0.055 from the k-points and how they are summed.", "In meV per magnetic atom, the energy along a less that along c is made of −0.259 from spin–orbit coupling in second variation with smearing, +0.007 from removing the smearing and −0.014 from the dipolar fields between the atoms (without a sample's shape). Half the change in each element's spin–orbit energy is Ni −0.201, Cu −0.007, Sb −0.046. That splits what two elements cause together equally between them, and would add up to the first part if second order were exact.", "Orbital moments are means over a site's atoms, projected on orthogonalised (Löwdin) atomic orbitals, in second variation, and positive where parallel to the atom's spin.", "The anisotropy field 2|K|/M would be 6.1 T, but no field, magnetic hardness or energy product is given as a value where μ₀M is under 0.2 T.", "The dipolar part is summed over the spin density of the run without spin–orbit coupling. It leaves out each atom's field on itself, taking an atom to be all the points that lie nearest to it.", "In its projected form, r²SCAN sees the spin density only along the direction that is being tested, so a tilt of the spins away from that direction has no exchange field. Symmetry lets the spins cant when they lie along some of these directions. The projected form leaves out the energy of that canting, which can exceed the whole anisotropy, and reverse its sign.", "The finest k-mesh has 2,304 points. The directions' energies are summed on it by tetrahedra, which have no smearing but converge more slowly with the k-mesh. The density, the spin and orbital moments and the elements' shares have a Gaussian smearing of 0.1 eV. The PAW data and the cutoff, of 528 eV, are the defaults of the DFT code."]}, "run_times": {"this_property": ["r²SCAN single point (12 atoms, 288 k-points, spin-polarised): 37 s on 4 vCPUs (Intel Xeon).", "NumPy and SciPy, dipolar sum over the spin density: 7 s on 4 vCPUs (Intel Xeon).", "r²SCAN single point with force-theorem magnetic anisotropy, continued from the converged state (12 atoms, 288 k-points, 2,304-point k-mesh for the non-self-consistent bands, spin-polarised): 5.3 min on 4 vCPUs (Intel Xeon).", "Together these used 24 vCPU-minutes."]}}